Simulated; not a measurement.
{"formula": "Rb2Er2PaTe6", "space_group": "C2/m", "property": "effective masses", "method": {"name": "r²SCAN+rVV10 without spin–orbit coupling or phonons, as the bare bands' conductivity masses, averaged over each edge's carriers at 300 K", "program": "Our DFT code and BoltzTraP2 26.3.1", "known_error": "We have no test on magnets or on bands as narrow as its holes', whose masses depend strongly on the functional, and whose real carriers often hop as small polarons."}, "notes": ["A carrier's mass is the harmonic mean over directions.", "The distance to the next band is the least at one k-point, among the states within 0.1 eV of the edge.", "A density-of-states mass is that of one band with both spins which would hold as many carriers.", "Real 4f levels, which are left out, can lie within the gap, and then take the place of a band edge.", "The moments are held in their order, which a real crystal may have lost at 300 K. Another order, even of nearly the same energy, can halve or double a heavy mass.", "Values are capped at 50 mₑ. A heavier mass is only rough, and the interpolation's noise can make it far too light.", "In reality an actinide's 5f bands are much changed by spin–orbit coupling and by correlation, which are left out, so the figures for any edge that is made of them are only a rough guide.", "Coordinates of k are in the reciprocal axes of the conventional cell.", "The remaining notes are on the crystal's structure and ground state.", "Few compounds of Pa have been made, so a missing competing phase is likelier than usual.", "Er is calculated as trivalent, with its 4f electrons held in the core, so their moment and levels are left out. Its PAW file is pslibrary's, regenerated with an added f projector that was set by agreement with VASP.", "A partly filled 5f shell has several states in r²SCAN, and a calculation can end in one that is up to 0.1 eV per atom above the lowest, with another gap and another ranking of the magnetic orders.", "Spin–orbit coupling, which is left out, splits the 5f bands of protactinium, and may change the band gap markedly.", "With moments on an open 5f shell, the gap in r²SCAN+rVV10 was typically one to two thirds of HSE06's in our tests, both without spin–orbit coupling, which may narrow them.", "r²SCAN+rVV10 can choose the wrong magnetic order, or give one to a crystal that really has none."], "caution": "Some of these results are doubtful; see the notes after them.", "structure": {"cell": {"a": 7.613, "b": 13.207, "c": 8.979, "beta": 106.38}, "sites": [["Rb", "4g", 0, 0.1654, 0], ["Er", "4h", 0, 0.3325, 0.5], ["Pa", "2c", 0, 0, 0.5], ["Te", "4i", 0.2725, 0, 0.3002], ["Te", "8j", 0.2361, 0.167, 0.7009]], "relaxed_in": "r²SCAN+rVV10", "starting_structure": "a calculated one from the Alexandria database"}, "values": {"electron_mass_mₑ": 2.6, "electron_masses_by_direction_mₑ": {"along a": 1.8, "along b": 2.2, "normal to the ab plane": 7.5}, "electron_density_of_states_mass_mₑ": 4.0, "effective_density_of_conduction_states_at_300_K_per_cm3": 2e+20, "conduction_bottom_at": "near k = (0.55, 0.38, −0.45)", "distance_to_the_next_conduction_band_of_its_spin_eV": 0.0, "distance_to_the_conduction_bottom_of_the_other_spin_eV": 0.12, "hole_mass_mₑ": "over 50", "hole_masses_by_direction_mₑ": {"along a": "over 50", "along b": "over 50", "normal to the ab plane": "over 50"}, "hole_density_of_states_mass_mₑ": 16, "effective_density_of_valence_states_at_300_K_per_cm3": 1.6e+21, "valence_top_at": "Γ", "distance_to_the_next_valence_band_of_its_spin_eV": 0.96, "distance_to_the_valence_top_of_the_other_spin_eV": 0.84}, "ground_state": {"method": "r²SCAN+rVV10", "program": "our DFT code", "energy_above_hull_meV_per_atom": 5, "magnetic_order_without_4f_moments": "ferromagnetic", "kind_of_order_is_decided_in_this_method": false}, "notes_on_the_results": {"notes": ["Holes, whose edge lies at Γ: 120 mₑ along a, 180 along b and 1800 normal to the ab plane, with a harmonic mean of 210. Their density-of-states mass, that of one band with both spins which would hold as many carriers as all their valleys do, is 16.0 mₑ. At the edge's own wavevector, the next band of its spin lies 0.96 eV lower. Among the states within 0.1 eV of the edge, that vertical distance is no smaller. The other spin's edge lies about 0.84 eV lower.", "HSE06 puts the valence top in the other spin, so the holes' masses may differ from these.", "The gap of these bands, 0.83 eV, is well under HSE06's, 1.96, so their edges may be other states than the real ones, or have other shapes.", "The remaining notes are on the crystal's structure and ground state.", "The ground state's moments on protactinium are the spins alone, without the orbital moments that spin–orbit coupling brings. The real moments on protactinium, and their order, may be quite different, or they may vanish.", "The magnetic order is undecided, since the lowest states are too close to rank with confidence. The spins lie 7.6 Å or more apart and hardly couple, so they would be paramagnetic at all but the lowest temperatures."]}, "run_times": {"this_property": ["Our DFT code, r²SCAN+rVV10 single point with band energies, 7 runs (11 atoms, 100 k-points, spin-polarised): from 14 s (bands at 46 k-points) to 1.7 min (bands at 320 k-points) on 16 vCPUs, summing to 5.7 min.", "BoltzTraP2, band interpolation and Boltzmann transport (11 atoms, 10 bands, 579 irreducible k-points): 30 s on 4 vCPUs (AMD EPYC).", "Together these used 93 vCPU-minutes."]}}